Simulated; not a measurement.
{"formula": "Cs6CdCl8", "space_group": "Fm-3m", "property": "electric field gradients and quadrupole couplings", "method": {"name": "r²SCAN+rVV10", "program": "dft", "known_error": "In our tests on 74 crystals, 83 quadrupole couplings of various elements lay typically 10% from the measured ones, and within 25% four times in five, though small ones can be far off."}, "notes": ["The gradients are for atoms at rest. Vzz is the tensor's principal value of largest size. A coupling is the size of eQVzz/h, for the isotope's tabulated quadrupole moment Q (Stone, IAEA, INDC(NDS)-0833, 2021). A site's number counts its element's sites in the structure's order.", "The remaining notes are on the crystal's structure and ground state.", "The gap of a halide in r²SCAN+rVV10 is typically 25 to 35% too narrow, by our tests."], "structure": {"cell": {"a": 13.566}, "sites": [["Cs", "24d", 0, 0.25, 0.25], ["Cd", "4a", 0, 0, 0], ["Cl", "8c", 0.25, 0.25, 0.25], ["Cl", "24e", 0.1978, 0, 0]], "relaxed_in": "r²SCAN+rVV10", "starting_structure": "a calculated one, made by putting other elements into a structure from the Materials Project or the Crystallography Open Database and relaxing it with the learned potential PET-OMat"}, "values": {"sites": {"Cs": {"Vzz_1e21_V_per_m2": 8.35, "asymmetry": 0.65, "isotope": "133Cs", "quadrupole_coupling_size_MHz": 0.692, "highest_NQR_line_MHz": 0.142}, "Cd": {"Vzz_1e21_V_per_m2": 0.0}, "Cl1": {"Vzz_1e21_V_per_m2": 0.0}, "Cl2": {"Vzz_1e21_V_per_m2": 6.38, "asymmetry": 0.0, "Vzz_axis": "along ⟨100⟩ (towards a neighbouring Cd)", "isotope": "35Cl", "quadrupole_coupling_size_MHz": 12.6, "highest_NQR_line_MHz": 6.3}}}, "ground_state": {"method": "r²SCAN+rVV10", "program": "dft", "energy_above_hull_meV_per_atom": 64, "magnetic_order": "none"}, "notes_on_the_results": {"notes": ["By Löwdin's projections, Cl2's p orbital along the axis of Vzz holds 1.84 electrons, and the two across it 1.86 each on average. These counts move charge from anions to cations, so they compare only between sites with like neighbours, and to about 0.03 electron. In our tests an imbalance of under 0.2 electron followed the gradient poorly."]}, "run_times": {"this_property": ["r²SCAN+rVV10 single point with electric field gradients (15 atoms, 4×4×4 k-mesh): 33 s on 4 vCPUs (Intel Xeon).", "r²SCAN+rVV10 single point (15 atoms, 4×4×4 k-mesh): 19 s on 4 vCPUs (AMD EPYC).", "Together these used 3.5 vCPU-minutes."]}}